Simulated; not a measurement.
{"formula": "ZrS2", "space_group": "R-3m", "property": "band gap", "method": {"name": "HSE06, without phonons or spin–orbit coupling, but for the values that name the coupling", "program": "dft", "known_error": "In our tests on 150 semiconductors to which it gave 1 to 4 eV, HSE06 missed the measured gap by 0.3 eV on average, and was up to about 1 eV too narrow in ionic ones."}, "notes": ["HSE06's band edges were sought on its k-mesh, at points where the ground state's bands lie at or near their edges, and where its own levels pointed to a narrower gap. So a place that symmetry doesn't fix is usually taken from those bands, and is only rough.", "Coordinates of k are in the reciprocal axes of the conventional cell."], "caution": "The crystal's structure or ground state is in some doubt; see the notes after the results.", "structure": {"cell": {"a": 3.679, "c": 17.975}, "sites": [["Zr", "3a", 0, 0, 0], ["S", "6c", 0, 0, 0.2532]], "relaxed_in": "r²SCAN+rVV10", "starting_structure": "a calculated one from the Alexandria database"}, "values": {"band_gap_eV": 1.59, "gap_type": "indirect", "valence_top_at": "near k = (0.07, 0.07, 0)", "conduction_bottom_at": "zone-boundary point k = (0, 0.5, 1)", "least_direct_gap_eV": 2.48, "least_direct_gap_at": "Γ", "band_gap_with_spin_orbit_eV": 1.59}, "measured": ["Measured on ZrS2 (phase not stated): band gap 1.68 eV (single crystal, 298 K, indirect, E perpendicular to c, optical transmission).", "Measured on ZrS2 (C6, P-3m1): band gap 1.68 eV (indirect).", "Measured on ZrS2 (P-3m1): band gap 1.78 eV (single crystal, optical absorption)."], "ground_state": {"method": "r²SCAN+rVV10", "program": "dft", "energy_above_hull_meV_per_atom": 8, "band_gap_eV": 1.09, "magnetic_order": "none"}, "notes_on_the_results": {"notes": ["Spin–orbit coupling doesn't change the gap in r²SCAN on this structure, and so is taken not to change HSE06's.", "The remaining notes are on the crystal's structure and ground state.", "The crystal lies 8 meV per atom above another structure of this formula, in space group P-3m1."]}, "run_times": {"this_property": ["HSE06 single point with band energies (3 atoms, 256 k-points, bands at 2 k-points): 11 s on 16 vCPUs (AMD EPYC).", "r²SCAN single point, 2 runs (3 atoms): 6 s (108 k-points) and 6 s (500 k-points) on 4 vCPUs (AMD EPYC).", "r²SCAN single point with band energies, 2 runs (3 atoms, 108 k-points): 4 s (bands at 16 k-points) and 8 s (bands at 99 k-points) on 4 vCPUs (AMD EPYC).", "r²SCAN+SOC single point with band energies (3 atoms, 108 k-points, with a search for the band edges over many further k-points): 10 s on 4 vCPUs (AMD EPYC).", "Together these used 5.2 vCPU-minutes.", "Of these, the runs added for a study of the band edges with spin–orbit coupling (methods run: r²SCAN, r²SCAN+SOC) used 2.3 vCPU-minutes.", "A calculation may also rest on runs that weren't added for it."]}}